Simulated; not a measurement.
{"formula": "ZnIr2S4", "space_group": "Fd-3m", "property": "elastic stiffness", "method": {"name": "r²SCAN, from the stresses under strains of about 1% with the atoms relaxed, at 0 K", "program": "dft", "known_error": "In our tests of r²SCAN on semiconductors and insulators without moments, the bulk modulus was typically 6% from the measured one (167 crystals), and the shear modulus 4%, mostly too high (57)."}, "notes": ["The constants are the independent ones, in Voigt's notation.", "The first three moduli are a polycrystal's, as Hill's means of Reuss's and Voigt's bounds, and they give the sound speeds and the Debye temperature. The hydrostatic bulk modulus is a single crystal's, in the limit of zero pressure. The minimum conductivity is Cahill's estimate of what vibrations alone would carry in the same solid fully disordered, at high temperature, and isn't the crystal's.", "An elastically stable crystal can still have unstable vibrations.", "The values leave out spin–orbit coupling.", "The remaining notes are on the crystal's structure and ground state.", "The gap in r²SCAN is typically 20 to 30% too narrow, by our tests."], "values": {"bulk_modulus_GPa": 122, "shear_modulus_GPa": 55.2, "young_modulus_GPa": 144, "poisson_ratio": 0.3, "elastically_stable": true, "elastic_constants_GPa": {"C11": 188, "C12": 88.3, "C44": 59.1}, "density_g_per_cm3": 7.69, "hydrostatic_bulk_modulus_GPa": 122, "bulk_modulus_bounds_GPa": [122, 122], "shear_modulus_bounds_GPa": [55.0, 55.4], "universal_anisotropy_index": 0.04, "bulk_over_shear_modulus": 2.2, "young_moduli_along_x_y_z_GPa": [132, 132, 132], "linear_compressibilities_along_x_y_z_per_TPa": [2.74, 2.74, 2.74], "longitudinal_sound_speed_km_per_s": 5.04, "transverse_sound_speed_km_per_s": 2.68, "mean_sound_speed_km_per_s": 3.0, "debye_temperature_K": 341, "minimum_lattice_thermal_conductivity_W_per_m_K": 0.85}, "structure": {"origin_choice": 2, "cell": {"a": 9.996}, "sites": [["Zn", "8a", 0.125, 0.125, 0.125], ["Ir", "16d", 0.5, 0.5, 0.5], ["S", "32e", 0.2633, 0.2633, 0.2633]], "relaxed_in": "r²SCAN", "starting_structure": "a calculated one from the Open Quantum Materials Database"}, "ground_state": {"method": "r²SCAN", "program": "dft", "energy_above_hull_meV_per_atom": 3, "magnetic_order": "none"}, "run_times": {"this_property": ["r²SCAN relaxation in a fixed cell for the elastic constants, 2 runs (14 atoms, 4×4×4 k-mesh, 3 steps): 8 to 10 s each on 16 vCPUs (AMD EPYC).", "r²SCAN relaxation in a fixed cell for the elastic constants (14 atoms, 4×4×4 k-mesh, 1 step): 9 s on 4 vCPUs (AMD EPYC).", "Together these used 5.4 vCPU-minutes."]}}